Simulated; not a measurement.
{"formula": "Ag6Zn6Sn", "space_group": "Immm", "property": "optical response and colour of a metal", "method": {"name": "r²SCAN", "program": "dft", "known_error": "In our tests on 21 metals, its reflectance near 633 nm missed the measured one by 4 percentage points in the median, but by 19 to 28 in copper, TiN and AuAl₂, and in an earlier test by 38 in VN."}, "notes": ["The spectrum is that of independent particles, without local fields or spin–orbit coupling. The free electrons' damping isn't calculated, but taken as 0.1 eV. The transitions between bands are smeared by 0.1 eV, and their lifetimes, which would smooth peaks and dips, are left out.", "A reflectance is a flat surface's at normal incidence, and the colour is that of its mirror reflection in daylight. They and ε are means over polarisations. The film is free-standing and has that mean ε, and the sunlight is AM1.5G. The sphere is far smaller than the wavelength, and a value for a range is a mean over photon energy.", "r²SCAN puts the filled d bands of Ag too high, so any transitions from them begin too low, in a true metal by some tenths of an eV.", "The lowest plasmon is taken as the first energy at which ε₁ rises through zero with an ε₂ under 2, or under 5 if that zero is sharp. The strongest peak of energy loss can lie far higher. Over 8 eV ε₁ often grazes zero, so the plasmon can be many eV wide, and another zero could have counted. Its energy hasn't been tested against measurement.", "The remaining notes are on the crystal's structure and ground state.", "r²SCAN puts grey tin, the reference for Sn, about 0.1 eV per atom too far below white tin, the metal (against the real difference in Mehl et al., arXiv:2010.07168). So a metal's formation energy can be about 0.1 eV too high for each Sn atom, as our fit to measured intermetallics also finds, with a wide scatter. That changes its energy above the hull only where elemental Sn is a competing phase."], "structure": {"cell": {"a": 5.133, "b": 8.882, "c": 9.461}, "sites": [["Ag", "4g", 0, 0.3423, 0], ["Ag", "4h", 0, 0.3165, 0.5], ["Ag", "4i", 0, 0, 0.3538], ["Zn", "4j", 0.5, 0, 0.2451], ["Zn", "8k", 0.25, 0.25, 0.25], ["Sn", "2a", 0, 0, 0]], "relaxed_in": "r²SCAN", "starting_structure": "a calculated one from the Alexandria database"}, "values": {"unscreened_plasma_energy_of_free_electrons_eV": 4.87, "least_unscreened_plasma_energy_over_polarisations_eV": 4.58, "polarisation_of_plasmon_and_onset": "none, as they are those of the mean ε", "lowest_plasmon_eV": 9.95, "interband_onset_eV": null, "reflectance_percent": {"450 nm": 75, "550 nm": 76, "633 nm": 76, "650 nm": 76}, "permittivity_at_633_nm": {"ε1": -25, "ε2": 31}, "interband_ε2": {"0.5 eV": 93, "0.75 eV": 86, "1 eV": 60, "1.25 eV": 49, "1.5 eV": 52, "2 eV": 28, "3 eV": 9.8, "5 eV": 3.3}, "plasmonic_quality_−ε1/ε2_at_633_nm": 0.8, "colour_CIELAB": {"L*": 90, "a*": 0, "b*": 0, "C*": 0}, "sunlight_absorbed_by_an_opaque_piece_percent": 25, "daylight_through_a_10_nm_film_percent": 15, "width_of_hyperbolic_range_eV": 0.0, "absorption_of_a_small_sphere_in_water_um2_per_um3": {"400 to 700 nm": 9.4, "700 to 1350 nm": 2.6}, "mean_interband_ε2_from_800_to_2500_nm": 67}, "ground_state": {"method": "r²SCAN", "program": "dft", "energy_above_hull_meV_per_atom": 43, "magnetic_order": "none"}, "notes_on_the_results": {"notes": ["The free electrons' plasma energy is 4.87 eV (4.6 along a, 5.0 along b and 5.1 along c). With the transitions between bands, the lowest plasmon lies at 9.95 eV, where the mean ε₁ rises through zero and ε₂, with the free electrons' part, is 1.5.", "The mean ε₂ of the transitions between bands is already over 1 at 0.3 eV, the lowest energy that is looked at, so no onset is given. A clear window, in which it stays under 1 just above the plasmon, is looked for only where the plasmon lies under 5 eV.", "At 633 nm, depending on the polarisation, it reflects 77% along a, 80% along b and 72% along c, a contrast of 8 points.", "The absorption of a small sphere of it in water has no strong, clear peak between 0.5 and 5 eV, but rises to 162 μm² per μm³ by 5 eV. The sphere's plasmon needs ε₁ near −3.5 and a small ε₂.", "From 1.25 eV to 1.40 eV, ε₁ is negative for one polarisation and positive for another. But to count as hyperbolic it has to be larger in size than ε₂ in both, and no such range is 0.05 eV wide. Within that stretch it comes nearest at 1.32 eV, where ε is −11 + 51i along a, 3.1 + 57i along b and −19 + 46i along c."]}, "run_times": {"this_property": ["r²SCAN single point with independent-particle optics (13 atoms, 320 k-points, 80-point k-mesh for the optics, 167 bands, k·p interpolation between the k-points): 87 s on 4 vCPUs (Intel Xeon)."]}}